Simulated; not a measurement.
{"formula": "Ti2RhPd2", "space_group": "Cmcm", "property": "plasma frequency and Fermi velocity", "method": {"name": "r²SCAN", "program": "The DFT code and BoltzTraP2 26.3.1", "known_error": "In our tests on 28 metals, its plasma frequencies missed the measured ones by 13% in the median and were mostly too high, most of all in the magnets Fe and FeSn, at 1.7 and 2.6 times the measured."}, "notes": ["BoltzTraP2 interpolated the bands from 4361 irreducible k-points. The sums over the Fermi surface are at 300 K, without spin–orbit coupling. The plasma frequency is Drude's, unscreened. All electrons are taken to have one mean free path λ, which isn't calculated. Correlations that make electrons heavier are left out."], "values": {"plasma_frequency_eV": 3.86, "rms_fermi_velocity_1e5_m_per_s": 3.75, "resistivity_times_mean_free_path_1e-16_ohm_m2": 13.1, "lowest_plasma_frequency_eV": 2.3, "highest_plasma_frequency_eV": 4.45, "resistivity_times_mean_free_path_along_best_axis_1e-16_ohm_m2": 10.0, "resistivity_times_mean_free_path_along_worst_axis_1e-16_ohm_m2": 32.2}, "structure": {"cell": {"a": 14.6, "b": 4.541, "c": 4.541}, "sites": [["Ti", "8g", 0.1053, 0.2494, 0.25], ["Rh", "4c", 0, 0.7483, 0.25], ["Pd", "8g", 0.1936, 0.7491, 0.25]], "relaxed_in": "r²SCAN", "starting_structure": "a calculated one, made by putting other elements into a structure from the Materials Project or the Crystallography Open Database and relaxing it with the learned potential PET-OMat"}, "ground_state": {"method": "r²SCAN", "program": "dft", "energy_above_hull_meV_per_atom": 14, "magnetic_order": "none"}, "notes_on_the_results": {"notes": ["The plasma frequency is 4.45 eV along c, 4.44 along b and 2.30 along a, with a root mean square of 3.86. On their own k-mesh, these sums have 0.61 states per eV and atom at the Fermi level.", "The resistivity times λ is 10.0 × 10⁻¹⁶ Ω m² along c, 10.1 along b and 32.2 along a, with a harmonic mean of 13.1.", "The remaining notes are on the crystal's structure and ground state.", "The crystal's structure is within 0.1 Å of space group I4/mmm."]}, "run_times": {"this_property": ["r²SCAN single point with band energies, 14 runs (10 atoms, 288 k-points): from 10 s (bands at 99 k-points) to 28 s (bands at 872 k-points) on 16 vCPUs (AMD EPYC), summing to 4.8 min.", "BoltzTraP2, band interpolation and Boltzmann transport, 4 runs (10 atoms, 8 bands): from 3 s (99 irreducible k-points) to 16 s (1,620 irreducible k-points) on 4 vCPUs (AMD EPYC), summing to 28 s.", "BoltzTraP2, band interpolation and Boltzmann transport (10 atoms, 8 bands, 4,361 irreducible k-points): 97 s on 32 vCPUs (AMD EPYC).", "Together these used 2.2 vCPU-hours."]}}